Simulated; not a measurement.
{"material": "amorphous In₃₈Ga₃₅Sn₂₇ oxide", "nominal_atomic_percent": {"Ga": 13.28, "In": 14.42, "O": 62.05, "Sn": 10.25}, "how_its_cells_were_made": "The learned potential PET-MAD-S 1.6 cooled 6 melts of about 101 atoms (starting temperature 3800 to 4000 K) at 83 to 87 K/ps, with its pressure corrected to DFT's, to 45% of their starting temperature, and then to 300 K in a few ps. VASP, in r²SCAN+rVV10 without spin, then relaxed each glass's atoms and volume at 0 K. Springs kept the hot anions from pairing. So fast a quench leaves more disorder than a real glass has, and the composition may really crystallise or unmix.", "cell": "Number 4 of 6. One cell's values scatter about the glass's.", "atoms_in_the_cell": {"Ga": 14, "In": 14, "O": 62, "Sn": 10}, "structure": {"method": "A learned potential's quench, last relaxed in r²SCAN+rVV10 by our DFT code.", "cubic_cell_side_angstrom": 10.83, "positions_angstrom": {"Ga": [[10.23, 1.46, 5.07], [4.08, 9.91, 3.52], [6.59, 1.38, 7.27], [5.45, 5.11, 3.97], [3.93, 2.13, 8.96], [2.71, 5.74, 2.54], [1.64, 8.01, 4.56], [5.42, 7.95, 9.32], [1.72, 3.77, 7.12], [0.43, 9.71, 6.59], [10.82, 5.42, 4.63], [7.87, 9.07, 7.49], [2.33, 3.28, 0.55], [2.96, 9.83, 8.62]], "In": [[8.49, 5.01, 2.34], [2.68, 6.67, 10.1], [4.88, 8.29, 5.98], [9.78, 1.77, 0.55], [10.21, 1.86, 8.1], [0.02, 7.32, 1.76], [8.32, 7.45, 4.52], [10.61, 4.61, 10.01], [5.61, 2.17, 4.61], [2.54, 2.72, 3.95], [3.63, 10.59, 0.67], [6.23, 7.85, 1.9], [10.46, 6.65, 7.51], [8.55, 7.25, 10.24]], "O": [[0.51, 3.23, 0.53], [10.08, 8.46, 0.22], [3.4, 8.36, 4.4], [8.91, 5.57, 8.94], [10.21, 0.35, 6.62], [5.64, 9.74, 4.67], [4.79, 9.27, 1.94], [3.11, 1.83, 10.62], [2.6, 10.6, 2.46], [4.52, 6.06, 2.52], [4.68, 9.74, 9.54], [4.9, 1.6, 6.53], [0.81, 5.18, 6.33], [0.2, 0.15, 1.14], [5.62, 3.73, 2.19], [7.29, 3.28, 7.29], [2.3, 9.33, 10.42], [9.09, 2.98, 9.57], [2.47, 3.91, 2.3], [3.51, 3.82, 7.91], [7.43, 1.19, 5.59], [8.21, 9.12, 5.69], [9.71, 5.82, 0.75], [5.11, 6.17, 5.71], [5.38, 0.81, 0.63], [3.79, 7.06, 8.25], [0.37, 7.97, 5.95], [7.08, 6.18, 0.84], [6.95, 6.25, 3.48], [7.79, 8.86, 2.97], [9.01, 5.93, 5.99], [1.09, 9.42, 8.28], [9.52, 0.22, 3.86], [6.08, 5.5, 8.77], [3.81, 0.96, 4.26], [9.65, 4.09, 4.04], [3.6, 9.63, 6.9], [9.88, 2.83, 6.26], [1.55, 10.38, 5.22], [0.68, 1.79, 3.69], [10.17, 0.53, 9.61], [4.19, 3.84, 4.62], [6.82, 3.9, 4.59], [6.36, 3.61, 10.63], [5.73, 1.65, 8.96], [6.58, 1.09, 3.1], [7.88, 0.83, 0.35], [9.82, 6.55, 3.41], [0.85, 6.25, 9.19], [1.98, 2.37, 5.97], [0.6, 8.73, 3.19], [7.44, 10.74, 8.19], [8.49, 3.05, 1.69], [4.71, 7.02, 10.78], [2.77, 0.87, 8.2], [1.89, 6.68, 1.2], [3.43, 4.66, 10.69], [0.81, 3.3, 8.59], [6.24, 8.16, 7.63], [1.62, 6.17, 3.97], [6.94, 8.7, 10.36], [9.23, 8.22, 8.35]], "Sn": [[0.69, 10.7, 3.05], [8.41, 4.01, 5.69], [7.55, 10.48, 4.19], [5.27, 5.11, 0.68], [3.13, 0.65, 6.18], [4.64, 5.4, 7.46], [0.34, 9.84, 10.2], [7.5, 4.11, 9.09], [6.69, 2.17, 1.39], [6.51, 10.77, 10.02]]}}, "density": {"method": "The volume that VASP's r²SCAN+rVV10 gave after the learned potential's quench.", "known_error": "It was 4% from the measured density (root mean square) in 45 oxide glasses and dense films.", "g_per_cm3": 6.23}, "thermal_conductivity": {"method": "Calculated by the harmonic theory of Allen and Feldman, in r²SCAN+rVV10 without spin, by our plane-wave PAW DFT code. That relaxed the cell's atoms again at its volume, to 0.003 eV/Å, and found its force constants by perturbation theory, at 500 eV and Γ. They were interpolated to 4×4×4 wavevectors, with the long-ranged forces of the Born charges. A mode's diffusivity sums its couplings to the others by the heat flux, and we gave that sum's delta function a Gaussian's standard deviation of 1 meV, which is four spacings of the lower half of the modes. The modes have Bose–Einstein statistics, and the structure is frozen at every temperature. Anharmonicity, the long free paths of sound waves, any electrons' heat and a film's interfaces are left out.", "known_error": "It usually reads low, and it failed its check on films. For about 55 bulk oxide glasses at room temperature, it gave a median 0.8 of the measured value, and 0.65 to 1.1 for eight in ten. About a quarter of those were measured as diffusivities, which we multiplied by our own heat capacities. For 19 oxide and nitride films the median was 0.8 too, but that range was 0.5 to 1.6, and it predicted the changes between one laboratory's films no better than assuming none. In–Zn and In–Ga–Zn oxides read 0.45 to 0.75, and no oxide of Hf or Zr could be checked. Other temperatures are nearly unchecked, and the cold values can be much lower still, as Si₃N₄'s was at 100 K.", "at_300_k_w_per_m_k": 0.798, "along_x_y_and_z_at_300_k_w_per_m_k": [0.77, 0.774, 0.849], "by_temperature_w_per_m_k": {"100 K": 0.445, "150 K": 0.587, "200 K": 0.683, "250 K": 0.75, "300 K": 0.798, "400 K": 0.856, "500 K": 0.888, "600 K": 0.907}}, "dielectric_response": {"method": "Perturbation theory in r²SCAN+rVV10 by our DFT code, on a shifted 2×2×2 mesh, with the ions' part from the harmonic modes at Γ. One soft mode can dominate that part in a cell.", "known_error": "These weren't themselves checked against measurements. In 356 oxide cells both constants were a median 2% above those of a method in VASP, whose static constant erred by about 25% against measured oxides. That one was 1.6 to 1.8 times too high for five of nine films with much La or Zr, and only 0.4 to 0.6 of the four highest measured constants, those of Nb₂O₅, SrTa₂O₆, LaLuO₃ and a bismuth borate.", "electronic_dielectric_constant": 4.11, "static_dielectric_constant": 13.3, "mean_born_charges_e": {"Ga": 3.0, "In": 3.29, "O": -2.06, "Sn": 3.97}}, "run_times": ["r²SCAN+rVV10 relaxation, perturbation theory with a field and Allen–Feldman sums in our DFT code (100 atoms): 610 s on 16 vCPUs (AMD EPYC)."]}